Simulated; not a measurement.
{"formula": "RbCuPaS3", "space_group": "Cmcm", "property": "magnetic ground state among collinear orders", "method": {"name": "r²SCAN+rVV10", "program": "dft", "known_error": "On compounds of Ce, Yb and the actinides in our tests, it told rightly whether a magnet has a net moment or is an antiferromagnet in 29 of 41, and gave moments to 30 of 43 that have no magnetic order. Its competing phases and elements may have used any of our builds. Put on one zero, their energies agreed within 0.13 meV per atom in nine of ten, but about one magnetic run in fifty ended in another state."}, "notes": ["The moments are spins alone, and a site's is that within a sphere whose radius is about 0.4 of its atom's shortest bond.", "The values with spin–orbit coupling rest on a further run, with no atom moved and the spins started along c. All the others leave it out.", "Few compounds of Pa have been made, so a missing competing phase is likelier than usual.", "A partly filled 5f shell has several states in r²SCAN, and a calculation can end in one that is up to 0.1 eV per atom above the lowest, with another gap and another ranking of the magnetic orders.", "The moments on protactinium are the spins alone, without the orbital moment, which opposes the spin and is usually as large or larger. The real moments on protactinium, and their order, may be quite different, or they may vanish.", "The fillings of the 5f orbitals in these states weren't compared, so some of the difference between them may not be a coupling of the spins.", "r²SCAN puts the filled 5f levels of protactinium too high and the empty ones too low, so the real gap may be much wider than r²SCAN's.", "With spin–orbit coupling a gap in r²SCAN+rVV10 is usually too narrow, so it needn't be nearer the real one than the gap without."], "caution": "Some of these results are doubtful; see the notes after them.", "values": {"magnetic_order": "antiferromagnetic", "kind_of_order_is_decided_in_this_method": true, "net_moment_μB_per_formula_unit": 0.0, "site_moments_μB": {"Pa": [0.92, -0.92]}, "with_spin_orbit": {"sizes_of_spin_moments_μB": {"Pa": 0.83}}, "without_it_on_the_same_k_points": {"sizes_of_spin_moments_μB": {"Pa": 0.92}}, "list_of_orders": [{"order": "the ground state's order (spins opposed in all of the Pa–Pa pairs at 3.93 Å, all at 5.18 Å and half at 7.51 Å)", "energy_meV_per_magnetic_atom": -48}, {"order": "spins opposed in all of the Pa–Pa pairs at 3.93 Å, half at 5.18 Å and half at 7.51 Å", "energy_meV_per_magnetic_atom": -47}, {"order": "spins opposed in all of the Pa–Pa pairs at 3.93 Å, none at 5.18 Å and half at 7.51 Å", "energy_meV_per_magnetic_atom": -46}, {"order": "parallel spins", "energy_meV_per_magnetic_atom": 0}]}, "structure": {"cell": {"a": 4.025, "b": 14.291, "c": 10.408}, "sites": [["Rb", "4c", 0, 0.2587, 0.25], ["Cu", "4c", 0, 0.5348, 0.25], ["Pa", "4a", 0, 0, 0], ["S", "4c", 0, 0.9427, 0.25], ["S", "8f", 0, 0.3778, 0.5634]], "relaxed_in": "r²SCAN+rVV10", "starting_structure": "a calculated one from the Open Quantum Materials Database"}, "ground_state": {"method": "r²SCAN+rVV10", "program": "dft", "energy_above_hull_meV_per_atom": 0}, "notes_on_the_results": {"notes": ["By their coarse meshes of k-points, the list's energies can be several meV off.", "Spins are opposed in all of the Pa–Pa pairs at 4.03 Å and in all at 5.20 Å. The spins form alternating (112) layers, 3.1 Å apart. The pairs that S bridges at over 140° are Pa–S–Pa at 5.20 Å (145°), all opposed.", "This is the lowest state found from ten collinear starts. The list's distances and energies, per Pa, are from rougher runs with fewer k-points, on the structure relaxed from parallel spins. With the two compared states relaxed and with the full k-points, this state lies 72 meV per Pa below parallel spins. The list leaves out further states, from +1.0 up. In the list, the state at 0 is a metal."]}}